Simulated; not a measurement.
{"material": "amorphous SiO₂/largely crystalline HfO₂ with an oxide layer of 50% Ta and 50% Y", "family": "dipole layers between amorphous silica and largely crystalline hafnia", "design": {"dopant": "Y", "codopant": "Ta", "share": 50}, "added_cations_1e14_per_cm2": {"Ta": 3.63, "Y": 3.63}, "method": "Learned potentials made this structure. NEP89 quenched the two films, and PET-MAD relaxed them, and then, with every mass set to 25 u, melted the middle of the stack at 5000 K, held it at 3200 K for 4.5 ps, cooled it to 1400 K in 9 ps and then to 100 K, and relaxed it. r²SCAN at 500 eV (PAW, Γ point, dipole correction) then relaxed it for up to 12 steps, towards 0.12 eV/Å. Atoms tagged 0 stayed where the potentials put them, and those tagged 2 moved as one body. The undoped stacks' and crystalline oxides' values were calculated beforehand in the DFT code, with the same PAW files. A threshold shift is the vacuum step of a blank, which is the same stack with a layer of HfO₂, less this stack's.", "check_against_measurements": "This method missed its check: for six elements, differences between mean shifts were 0.32 V off, where 0.25 was allowed and predicting no change gives 0.44. That supports a large change's direction, and not its size. The other quantities are unchecked. Measured with Y alone, in other stacks: −0.14 V for 0.1 nm of its oxide, and −0.22 V for 0.7 nm (Zheng et al., IEEE Transactions on Electron Devices, 2022).", "limits": "There is no silicon channel, gate metal or fixed charge, and the layer was put at the interface by hand. The potentials have no explicit long-range electrostatics. PET-MAD's energies favour large dipoles more than r²SCAN's do, so it probably exaggerates differences between layers. The slab's free faces can set its gap. The melt's height is fixed by an assumed volume for each oxide, which the added thickness mostly repeats.", "note": "This is one small glass. Its step scatters from glass to glass by 0.6 to 1.2 V, depending on the layer, so only the mean of many is a prediction. A state's shares are as the DFT code divides it among the atoms, and another division would give other shares.", "zero_of_the_shifts": "The blank only adds HfO₂ to HfO₂, which should shift nothing, yet its vacuum step lies 0.26 ± 0.05 V from that of the stack with no layer, for an unknown cause. So the zero of these shifts is unsure by about that much, and those from the blank were mostly more negative than the measured ones. This layer's mean shift is negative from the blank and positive from the stack with no layer, so the calculation doesn't show which way it moves a threshold.", "threshold_shift_of_all_cells_V": {"mean": -0.255, "standard_error": 0.076, "cells": 125, "mean_from_the_stack_with_no_layer": 0.014}, "r2SCAN": {"vacuum_step_hafnia_less_silica_eV": -2.032, "slab_gap_eV": 3.761, "highest_filled_state_shares": {"Si": 0.03, "O": 0.95, "Hf": 0.0, "Y": 0.02, "Ta": 0.0}, "lowest_empty_state_shares": {"Si": 0.0, "O": 0.37, "Hf": 0.12, "Y": 0.01, "Ta": 0.5}, "threshold_shift_V": 0.659, "largest_force_left_eV_per_angstrom": 0.072, "dopants": {"Ta": {"effective_coordination_number": 4.97, "oxygen_bond_angstrom": 1.948, "share_of_its_oxygens_on_Si": 0.25, "share_of_its_oxygens_on_Hf": 0.7}, "Y": {"effective_coordination_number": 5.29, "oxygen_bond_angstrom": 2.245, "share_of_its_oxygens_on_Si": 0.32, "share_of_its_oxygens_on_Hf": 0.68}}, "Si_O_Si_bridges": 41, "oxygens_on_one_Si": 14, "O_O_bonds": 0}, "structure_from_the_learned_potentials": {"cell_angstrom": [10.5, 10.5, 29.0], "elements": "Si Si Si O Si O Si O O O O Si Si Si Si O O Si O Si Si O O Si O Si O O Si O O Si O Si O Si Si O Si Si Si O O O O O O O O Si O O O O Si O O O O O O O O O O O O O O O O O O Hf Hf O O O O O O O O O Hf O O O O O O O O Hf O O O Hf O Hf O O Hf O Hf Hf Hf O O O Hf O O Hf Hf O O Hf O O Hf Hf O O O Hf Hf O O Hf Hf O Hf O O O O Hf Hf O O Hf O O Y O O Ta Ta O O O O Ta O O O O Ta Y Y Y O O O O O O", "tags": "101111000111011101011101101001101000010001110000010101001001000001010111211112112111222122212111221211221122222222112222112121111211212112121221111111111111111111111111", "positions_angstrom": [[2.824, 7.278, 10.965], [4.583, 10.281, 5.937], [5.802, 7.315, 11.056], [0.668, 10.425, 11.003], [8.613, 9.503, 13.482], [8.281, 3.865, 9.924], [7.96, 3.932, 8.323], [3.571, 0.845, 5.179], [2.392, 4.998, 7.441], [5.382, 8.846, 16.683], [5.918, 6.988, 9.483], [2.694, 3.738, 16.218], [2.43, 1.911, 5.696], [0.466, 1.978, 14.727], [5.037, 2.778, 10.331], [2.801, 0.71, 9.56], [4.439, 0.126, 7.54], [8.519, 3.554, 13.945], [9.932, 1.533, 7.195], [7.191, 3.384, 11.03], [9.544, 10.138, 10.695], [8.677, 9.485, 16.878], [4.771, 2.489, 8.718], [1.804, 9.98, 9.871], [5.791, 4.21, 10.662], [3.667, 1.329, 8.342], [2.989, 6.25, 9.668], [2.744, 3.464, 5.268], [8.448, 7.494, 6.494], [1.798, 7.326, 12.193], [9.948, 2.803, 13.785], [3.612, 7.319, 6.224], [8.621, 5.169, 14.176], [7.721, 10.218, 5.756], [0.664, 5.128, 5.575], [2.115, 6.365, 8.273], [6.062, 6.389, 7.963], [8.581, 10.182, 11.983], [2.249, 4.91, 5.816], [8.604, 1.15, 8.049], [9.87, 1.815, 5.592], [7.778, 3.396, 12.512], [0.861, 9.438, 8.639], [9.532, 8.571, 10.207], [9.361, 3.34, 5.254], [0.924, 1.578, 5.127], [7.606, 2.42, 7.864], [9.434, 7.773, 7.772], [8.337, 8.736, 5.453], [10.422, 8.122, 8.925], [4.711, 6.505, 7.102], [3.821, 2.532, 11.318], [7.852, 10.403, 7.368], [10.111, 9.56, 13.926], [9.651, 4.77, 5.998], [9.295, 4.494, 7.57], [0.705, 6.712, 9.016], [6.132, 10.405, 5.41], [3.072, 6.178, 5.168], [6.084, 4.775, 14.478], [4.128, 8.732, 5.638], [7.008, 7.414, 7.188], [8.808, 6.131, 5.663], [6.715, 4.896, 7.952], [2.352, 7.602, 7.234], [9.408, 8.627, 20.14], [8.712, 0.802, 5.012], [2.742, 8.727, 10.209], [2.51, 1.845, 7.323], [9.022, 0.705, 9.563], [4.298, 7.09, 11.678], [1.342, 3.114, 15.533], [8.72, 1.694, 23.914], [2.854, 7.189, 19.874], [8.818, 0.086, 19.787], [4.846, 3.324, 18.428], [10.089, 1.283, 15.962], [8.69, 3.445, 21.96], [4.586, 1.678, 20.349], [4.483, 0.032, 18.38], [1.035, 8.68, 23.988], [4.037, 3.035, 15.602], [4.934, 0.413, 14.336], [4.719, 5.072, 20.268], [4.844, 5.182, 22.444], [8.723, 8.687, 23.924], [8.687, 10.434, 21.968], [2.618, 5.344, 16.182], [5.964, 3.436, 22.148], [3.474, 1.687, 23.926], [8.692, 6.945, 21.959], [7.768, 2.794, 15.209], [0.72, 6.939, 22.159], [6.104, 1.538, 18.816], [3.307, 9.918, 12.543], [9.922, 5.195, 20.181], [3.475, 8.678, 23.914], [7.434, 6.936, 23.541], [1.353, 7.373, 18.414], [10.1, 5.191, 22.446], [10.202, 3.283, 18.214], [4.528, 8.693, 20.348], [7.428, 3.44, 23.54], [3.44, 6.916, 21.966], [5.625, 8.631, 18.638], [3.156, 10.5, 19.963], [10.1, 8.686, 22.457], [3.434, 10.439, 21.97], [3.435, 3.427, 21.961], [3.473, 5.174, 23.92], [10.1, 1.688, 22.453], [1.033, 1.689, 23.983], [1.03, 5.188, 23.978], [7.431, 10.438, 23.548], [4.904, 9.124, 13.33], [7.16, 3.576, 18.058], [0.712, 3.438, 22.162], [2.184, 10.434, 23.558], [6.284, 8.684, 23.972], [0.713, 10.436, 22.174], [8.74, 3.277, 19.679], [6.018, 3.557, 16.056], [6.279, 5.187, 23.97], [4.126, 7.116, 18.331], [8.72, 5.195, 23.911], [3.285, 3.418, 19.759], [4.219, 10.47, 16.219], [7.372, 1.865, 20.279], [2.419, 0.704, 16.819], [2.183, 6.93, 23.551], [8.624, 6.746, 19.834], [9.435, 6.825, 17.945], [4.843, 1.688, 22.45], [6.913, 10.026, 19.265], [6.281, 1.693, 23.973], [9.939, 1.69, 20.351], [2.0, 8.962, 20.181], [4.851, 8.682, 22.448], [0.923, 1.607, 17.844], [5.959, 10.437, 22.164], [3.425, 8.865, 15.044], [2.184, 3.434, 23.549], [5.966, 6.932, 22.15], [2.207, 5.177, 19.799], [4.178, 6.947, 16.069], [8.042, 7.968, 13.672], [2.311, 3.39, 17.793], [5.996, 5.058, 18.838], [8.172, 0.645, 16.242], [8.373, 1.317, 18.083], [0.75, 8.379, 15.997], [7.458, 4.952, 20.071], [1.507, 1.06, 13.943], [7.076, 6.306, 13.717], [6.797, 6.267, 11.887], [6.434, 1.944, 10.743], [0.129, 10.291, 18.422], [5.693, 5.396, 16.937], [10.464, 8.48, 17.573], [3.437, 1.507, 13.1], [1.549, 8.961, 13.685], [0.738, 5.226, 18.189], [6.769, 6.982, 18.941], [5.53, 7.344, 14.291], [6.184, 1.242, 16.666], [7.724, 10.472, 14.481], [2.064, 1.672, 19.603], [6.06, 8.79, 11.691]]}, "structure_after_r2SCAN": {"cell_angstrom": [10.5, 10.5, 29.0], "elements": "Si Si Si O Si O Si O O O O Si Si Si Si O O Si O Si Si O O Si O Si O O Si O O Si O Si O Si Si O Si Si Si O O O O O O O O Si O O O O Si O O O O O O O O O O O O O O O O O O Hf Hf O O O O O O O O O Hf O O O O O O O O Hf O O O Hf O Hf O O Hf O Hf Hf Hf O O O Hf O O Hf Hf O O Hf O O Hf Hf O O O Hf Hf O O Hf Hf O Hf O O O O Hf Hf O O Hf O O Y O O Ta Ta O O O O Ta O O O O Ta Y Y Y O O O O O O", "tags": "101111000111011101011101101001101000010001110000010101001001000001010111211112112111222122212111221211221122222222112222112121111211212112121221111111111111111111111111", "positions_angstrom": [[2.976, 7.311, 10.957], [4.583, 10.281, 5.937], [5.958, 7.346, 10.995], [0.74, 10.422, 10.966], [8.94, 9.59, 13.455], [8.347, 3.816, 9.899], [7.96, 3.932, 8.323], [3.571, 0.845, 5.179], [2.392, 4.998, 7.441], [5.956, 9.018, 16.464], [5.944, 7.009, 9.442], [3.215, 3.882, 15.98], [2.43, 1.911, 5.696], [0.928, 2.166, 14.523], [5.078, 2.844, 10.296], [2.832, 0.725, 9.571], [4.439, 0.126, 7.54], [8.92, 3.634, 13.738], [9.932, 1.533, 7.195], [7.279, 3.339, 11.016], [9.623, 10.166, 10.659], [9.301, 9.686, 16.797], [4.771, 2.489, 8.718], [1.866, 9.969, 9.846], [5.915, 4.228, 10.644], [3.667, 1.329, 8.342], [3.02, 6.282, 9.659], [2.744, 3.464, 5.268], [8.448, 7.494, 6.494], [2.006, 7.396, 12.228], [10.367, 2.916, 13.565], [3.612, 7.319, 6.224], [9.023, 5.252, 13.856], [7.721, 10.218, 5.756], [0.664, 5.128, 5.575], [2.115, 6.365, 8.273], [6.062, 6.389, 7.963], [8.734, 10.278, 11.99], [2.249, 4.91, 5.816], [8.604, 1.15, 8.049], [9.87, 1.815, 5.592], [8.004, 3.304, 12.441], [0.919, 9.405, 8.627], [9.564, 8.595, 10.196], [9.361, 3.34, 5.254], [0.924, 1.578, 5.127], [7.606, 2.42, 7.864], [9.434, 7.773, 7.772], [8.337, 8.736, 5.453], [10.439, 8.116, 8.914], [4.711, 6.505, 7.102], [3.828, 2.713, 11.256], [7.852, 10.403, 7.368], [10.446, 9.676, 13.844], [9.651, 4.77, 5.998], [9.295, 4.494, 7.57], [0.708, 6.699, 9.02], [6.132, 10.405, 5.41], [3.072, 6.178, 5.168], [6.502, 4.854, 14.316], [4.128, 8.732, 5.638], [7.008, 7.414, 7.188], [8.808, 6.131, 5.663], [6.715, 4.896, 7.952], [2.352, 7.602, 7.234], [10.06, 8.811, 19.887], [8.712, 0.802, 5.012], [2.848, 8.763, 10.216], [2.51, 1.845, 7.323], [9.052, 0.722, 9.554], [4.472, 7.122, 11.625], [1.908, 3.314, 15.182], [9.434, 1.904, 23.678], [3.514, 7.378, 19.672], [9.452, 0.275, 19.566], [5.441, 3.548, 18.132], [10.624, 1.51, 15.81], [9.404, 3.655, 21.724], [5.256, 1.896, 20.118], [5.099, 0.195, 18.184], [1.75, 8.89, 23.752], [4.557, 3.158, 15.401], [5.401, 0.594, 14.192], [5.396, 5.253, 20.045], [5.559, 5.393, 22.208], [9.438, 8.897, 23.688], [9.402, 10.644, 21.732], [3.157, 5.493, 16.015], [6.679, 3.646, 21.912], [4.189, 1.897, 23.69], [9.407, 7.155, 21.723], [8.283, 2.941, 15.099], [1.434, 7.149, 21.923], [6.746, 1.727, 18.652], [3.703, 10.067, 12.46], [10.609, 5.409, 19.97], [4.19, 8.888, 23.678], [8.148, 7.146, 23.305], [2.034, 7.584, 18.194], [10.814, 5.401, 22.21], [10.804, 3.523, 17.985], [5.198, 8.897, 20.125], [8.143, 3.65, 23.304], [4.155, 7.126, 21.73], [6.279, 8.819, 18.398], [3.796, 10.683, 19.754], [10.814, 8.896, 22.221], [4.149, 10.65, 21.734], [4.15, 3.637, 21.725], [4.188, 5.384, 23.684], [10.815, 1.898, 22.217], [1.748, 1.899, 23.747], [1.745, 5.399, 23.742], [8.146, 10.648, 23.312], [5.297, 9.293, 13.23], [7.765, 3.747, 17.921], [1.427, 3.648, 21.926], [2.899, 10.644, 23.322], [6.999, 8.894, 23.736], [1.428, 10.646, 21.938], [9.374, 3.478, 19.468], [6.517, 3.696, 15.924], [6.993, 5.397, 23.734], [4.808, 7.275, 18.158], [9.435, 5.405, 23.675], [3.938, 3.617, 19.511], [4.742, 10.638, 16.068], [8.039, 2.046, 20.11], [2.966, 0.907, 16.687], [2.898, 7.14, 23.315], [9.289, 6.928, 19.617], [10.094, 6.991, 17.734], [5.558, 1.898, 22.214], [7.541, 10.235, 19.053], [6.996, 1.903, 23.737], [10.626, 1.892, 20.084], [2.657, 9.145, 20.018], [5.566, 8.892, 22.212], [1.481, 1.808, 17.76], [6.674, 10.647, 21.928], [3.902, 9.05, 14.95], [2.898, 3.644, 23.313], [6.68, 7.143, 21.914], [2.882, 5.365, 19.548], [4.682, 7.12, 15.912], [8.384, 8.058, 13.597], [2.866, 3.536, 17.558], [6.662, 5.278, 18.618], [8.747, 0.839, 16.099], [9.003, 1.542, 17.917], [1.307, 8.579, 15.814], [8.128, 5.17, 19.87], [1.88, 1.132, 13.778], [7.441, 6.388, 13.537], [7.047, 6.327, 11.738], [6.416, 1.94, 10.794], [0.778, 10.465, 18.272], [6.347, 5.6, 16.728], [11.074, 8.673, 17.415], [3.812, 1.674, 13.042], [1.917, 9.13, 13.596], [1.394, 5.439, 17.937], [7.447, 7.188, 18.717], [5.884, 7.423, 14.097], [6.772, 1.426, 16.537], [8.085, 10.553, 14.479], [2.73, 1.881, 19.439], [6.295, 8.828, 11.542]]}, "run_times": ["melt and quench of 2 cells with the learned potential PET-MAD, 64 runs (168 atoms): 2,266 to 6,217 s each on 4 vCPUs (AMD EPYC, Intel Xeon).", "r²SCAN relaxation, 128 runs (168 atoms): 132 to 744 s each on 16 vCPUs (AMD EPYC, Intel Xeon).", "HSE06 single point, 4 runs (168 atoms): 416 to 631 s each on 16 vCPUs (AMD EPYC)."]}